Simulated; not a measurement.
{"formula": "Na2FeSe2", "space_group": "Ibam", "property": "magnetocrystalline anisotropy and orbital moments", "method": {"name": "r²SCAN with spin–orbit coupling, by second variation with a local stand-in for r²SCAN's exchange–correlation kernel in the spins' response", "program": "dft", "known_error": "On insulators with first-row d³ or high-spin d⁵ ions in our tests, it missed the measured anisotropy by up to 0.35 meV per magnetic atom."}, "notes": ["These values belong to the calculated collinear order, which may well not be the real one, and another order would have others.", "In the calculated order, spins are parallel out to 5.78 Å, and opposed in all of the Fe–Fe pairs at 6.64 Å and in half at 6.86 Å. The real crystal's pattern can be another.", "Orbital moments are means over a site's atoms, within atomic spheres, in second variation, and positive where parallel to the atom's spin.", "The finest k-mesh has 200 points, with 246 empty bands and a smearing of 0.05 eV.", "The anisotropy is for 0 K, and includes the dipolar energy. We haven't tested the orbital moments against measurements.", "The remaining notes are on the crystal's structure and ground state.", "r²SCAN can choose the wrong magnetic order, or give one to a crystal that really has none.", "r²SCAN puts the magnetic metals Cr, Fe and Co too low in energy beside many of their compounds, so this crystal's energy above the hull may be too high."], "caution": "The crystal's structure or ground state is in some doubt; see the notes after the results.", "structure": {"cell": {"a": 6.644, "b": 11.995, "c": 5.776}, "sites": [["Na", "8j", 0.1614, 0.3572, 0], ["Fe", "4a", 0, 0, 0.25], ["Se", "8j", 0.2168, 0.1143, 0]], "relaxed_in": "r²SCAN", "starting_structure": "a calculated one from the Open Quantum Materials Database"}, "values": {"anisotropy_constant_MJ_per_m3": 0.24, "anisotropy_energy_meV_per_magnetic_atom": 0.17, "easy_axis": "c", "hard_axis": "[1 −0.08 0]", "direction_is_clear_of_the_known_error": false, "orbital_moments_μB": {"spins along c": {"Fe": 0.059, "Se": 0.003}, "spins along [140]": {"Fe": 0.057, "Se": 0.002}}}, "ground_state": {"method": "r²SCAN", "program": "dft", "energy_above_hull_meV_per_atom": 1, "magnetic_order": "antiferromagnetic"}, "notes_on_the_results": {"notes": ["Spin–orbit coupling is added to the collinear state by second variation. In r²SCAN the spin moments within atomic spheres are Fe ±3.33, Se ±0.12 μB. Without spin–orbit coupling, and on a rough k-mesh, the gap is about 1.3 eV.", "The easiest direction comes out as c. Spins along [140] cost 0.171 meV per magnetic atom more, and along [1 −0.08 0], the hardest, 0.333. The barrier between the first two is K = 0.238 MJ/m³. In our tests on insulators semilocal functionals have missed by as much as this K, so which direction is easiest is in some doubt. The order has less symmetry than the crystal, and this is for the domain whose spins are reversed by the shortest step along [1 −1 1] and kept by that along [111].", "In meV per magnetic atom, the energy along [140] less that along c is made of +0.069 from spin–orbit coupling in second variation and +0.102 from the dipolar fields of every atom's moment, an anion's too (without a sample's shape). Half the change in each element's spin–orbit energy is Na −0.001, Fe −0.101, Se +0.167. That splits what two elements cause together equally between them, and would add up to the first part if second order were exact.", "The remaining notes are on the crystal's structure and ground state.", "Without a U, the gap in r²SCAN of a compound with moments on an open d shell can be several times too narrow."]}, "run_times": {"this_property": ["r²SCAN single point with force-theorem magnetic anisotropy, 2 runs (20 atoms, 25 k-points, spin-polarised): 25 s and 3.3 min (200-point k-mesh for the non-self-consistent bands) on 16 vCPUs.", "pymatgen, Ewald sums of magnetic dipoles: 1 s on 4 vCPUs (AMD EPYC).", "Together these used 60 vCPU-minutes."]}}